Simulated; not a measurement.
{"formula": "TiCu2Si2", "space_group": "I4/mmm", "property": "Bader charges", "method": {"name": "r²SCAN, with Bader's analysis of the density", "program": "our DFT code", "known_error": "In our tests on over 100 crystals, our DFT code's and VASP's mean charges of an element differed by 0.01 e in the median, and by about 0.3 e at most, in perchlorates, where our DFT code's match a calculation with all the electrons."}, "notes": ["A Bader charge is not an oxidation state: in a salt it's usually smaller, and in an alloy it also counts how the atoms share the space.", "Our own script averages the atoms' charges, and gives any maximum of the density on a bond between two like atoms of a non-metal or metalloid to those atoms.", "Electrons between the atoms, as in an electride, count as an atom's unless the density has a maximum there."], "structure": {"cell": {"a": 3.596, "c": 10.386}, "sites": [["Ti", "2a", 0, 0, 0], ["Cu", "4d", 0, 0.5, 0.25], ["Si", "4e", 0, 0, 0.3926]], "relaxed_in": "r²SCAN", "starting_structure": "a calculated one from the Alexandria database"}, "values": {"mean_charges_e": {"Ti": 1.39, "Cu": -0.23, "Si": -0.47}, "mean_basin_volumes_Å3": {"Ti": 11.0, "Cu": 12.3, "Si": 15.7}}, "ground_state": {"method": "r²SCAN", "program": "our DFT code", "energy_above_hull_meV_per_atom": 67, "magnetic_order": "none"}, "run_times": {"this_property": ["Our DFT code, r²SCAN single point with Bader charges (5 atoms, 1,600 k-points): 32 s on 4 vCPUs (Intel Xeon)."]}}